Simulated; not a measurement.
{"formula": "Mg4CdSe5", "space_group": "P3m1", "property": "Raman spectrum", "method": {"name": "harmonic modes at Γ, from force constants by displacements in r²SCAN+rVV10, and Born charges and Raman tensors by perturbation theory in r²SCAN, with Placzek's formula for a powder's areas at 532 nm and 300 K, off resonance", "program": "The DFT code, with our own scripts for the modes, their symmetries and their areas", "known_error": "In our tests on 40 insulators, half of 110 measured Raman lines were met within 1.4%, and nine in ten within 7%; the line of largest area was the one that is measured strongest in 8 of 10 crystals (whose spectra we took from memory), and no efficiency was set against a measured one."}, "notes": ["Strongest means of largest area. Widths aren't calculated, and a narrow line may stand taller.", "Only a few kinds of bond are examined in naming a mode's motion, so it may also stretch others.", "Polar modes are given at their transverse frequencies, with only the Raman area that is scattered within about 15 cm⁻¹ of those. Their longitudinal and oblique waves scatter at other frequencies, and are left out of the lines, the total and the shares.", "Stability away from Γ wasn't calculated.", "The remaining notes are on the crystal's structure and ground state.", "The gap in r²SCAN+rVV10 is typically 20 to 30% too narrow, by our tests."], "caution": "Some of these results are doubtful; see the notes after them.", "values": {"lines_allowed_by_symmetry": 38, "strongest_line_cm-1": 175, "strongest_line_percent_of_area": 15, "strongest_line_efficiency_1e-9_per_cm_per_sr": 12, "total_efficiency_1e-9_per_cm_per_sr": 78, "lines": [{"frequency_cm-1": 18, "symmetry": "E", "area_percent_of_strongest": null, "kinetic_energy_and_motion": "Se 64%, Cd 21%, Mg 15%"}, {"frequency_cm-1": 18, "symmetry": "E", "area_percent_of_strongest": null, "kinetic_energy_and_motion": "Se 63%, Cd 23%"}, {"frequency_cm-1": 30, "symmetry": "E", "area_percent_of_strongest": null, "kinetic_energy_and_motion": "Se 55%, Cd 34%"}, {"frequency_cm-1": 36, "symmetry": "E", "area_percent_of_strongest": null, "kinetic_energy_and_motion": "Se 75%, Mg 22%"}, {"frequency_cm-1": 42, "symmetry": "E", "area_percent_of_strongest": null, "kinetic_energy_and_motion": "Se 65%, Cd 18%, Mg 17%"}, {"frequency_cm-1": 44, "symmetry": "A1", "area_percent_of_strongest": null, "kinetic_energy_and_motion": "Se 65%, Cd 19%, Mg 15%"}, {"frequency_cm-1": 44, "symmetry": "E", "area_percent_of_strongest": null, "kinetic_energy_and_motion": "Se 74%, Mg 22%"}, {"frequency_cm-1": 45, "symmetry": "A1", "area_percent_of_strongest": null, "kinetic_energy_and_motion": "Se 66%, Cd 18%, Mg 16%"}, {"frequency_cm-1": 51, "symmetry": "E", "area_percent_of_strongest": 59, "kinetic_energy_and_motion": "Se 76%, Mg 23%"}, {"frequency_cm-1": 56, "symmetry": "E", "area_percent_of_strongest": 6, "kinetic_energy_and_motion": "Se 77%, Mg 23%"}, {"frequency_cm-1": 59, "symmetry": "E", "area_percent_of_strongest": 17, "kinetic_energy_and_motion": "Se 77%, Mg 23%"}, {"frequency_cm-1": 80, "symmetry": "A1", "area_percent_of_strongest": "<1", "kinetic_energy_and_motion": "Se 58%, Cd 31%"}, {"frequency_cm-1": 93, "symmetry": "A1", "area_percent_of_strongest": "<1", "kinetic_energy_and_motion": "Se 77%, Mg 19%"}, {"frequency_cm-1": 121, "symmetry": "A1", "area_percent_of_strongest": 39, "kinetic_energy_and_motion": "Se 75%"}, {"frequency_cm-1": 132, "symmetry": "A1", "area_percent_of_strongest": 1, "kinetic_energy_and_motion": "Se 81%"}, {"frequency_cm-1": 148, "symmetry": "A1", "area_percent_of_strongest": 11, "kinetic_energy_and_motion": "Se 69%, Cd 22%"}, {"frequency_cm-1": 156, "symmetry": "A1", "area_percent_of_strongest": 59, "kinetic_energy_and_motion": "Se 88%"}, {"frequency_cm-1": 166, "symmetry": "A1", "area_percent_of_strongest": 28, "kinetic_energy_and_motion": "Se 91%"}, {"frequency_cm-1": 175, "symmetry": "E", "area_percent_of_strongest": "<1", "kinetic_energy_and_motion": "Se 62%, Cd 38%; stretches Cd–Se"}, {"frequency_cm-1": 175, "symmetry": "E", "area_percent_of_strongest": 100, "kinetic_energy_and_motion": "Se 62%, Cd 38%; stretches Cd–Se"}, {"frequency_cm-1": 187, "symmetry": "A1", "area_percent_of_strongest": 69, "kinetic_energy_and_motion": "Se 70%, Cd 28%; stretches Cd–Se"}, {"frequency_cm-1": 199, "symmetry": "A1", "area_percent_of_strongest": 2, "kinetic_energy_and_motion": "Se 63%, Cd 36%; stretches Cd–Se"}, {"frequency_cm-1": 271, "symmetry": "E", "area_percent_of_strongest": 50, "kinetic_energy_and_motion": "Mg 77%, Se 23%; stretches Mg–Se"}, {"frequency_cm-1": 272, "symmetry": "E", "area_percent_of_strongest": "<1", "kinetic_energy_and_motion": "Mg 77%, Se 23%; stretches Mg–Se"}, {"frequency_cm-1": 273, "symmetry": "E", "area_percent_of_strongest": 7, "kinetic_energy_and_motion": "Mg 77%, Se 23%; stretches Mg–Se"}, {"frequency_cm-1": 273, "symmetry": "A1", "area_percent_of_strongest": 61, "kinetic_energy_and_motion": "Mg 80%, Se 19%; stretches Mg–Se"}, {"frequency_cm-1": 274, "symmetry": "E", "area_percent_of_strongest": 9, "kinetic_energy_and_motion": "Mg 77%, Se 23%; stretches Mg–Se"}, {"frequency_cm-1": 275, "symmetry": "E", "area_percent_of_strongest": 6, "kinetic_energy_and_motion": "Mg 77%, Se 23%; stretches Mg–Se"}, {"frequency_cm-1": 275, "symmetry": "E", "area_percent_of_strongest": 49, "kinetic_energy_and_motion": "Mg 76%, Se 24%; stretches Mg–Se"}, {"frequency_cm-1": 278, "symmetry": "E", "area_percent_of_strongest": 15, "kinetic_energy_and_motion": "Mg 77%, Se 23%; stretches Mg–Se"}, {"frequency_cm-1": 279, "symmetry": "E", "area_percent_of_strongest": 17, "kinetic_energy_and_motion": "Mg 77%, Se 23%; stretches Mg–Se"}, {"frequency_cm-1": 299, "symmetry": "A1", "area_percent_of_strongest": 1, "kinetic_energy_and_motion": "Mg 94%; stretches Mg–Se"}, {"frequency_cm-1": 305, "symmetry": "A1", "area_percent_of_strongest": 5, "kinetic_energy_and_motion": "Mg 90%; stretches Mg–Se"}, {"frequency_cm-1": 313, "symmetry": "A1", "area_percent_of_strongest": 2, "kinetic_energy_and_motion": "Mg 85%; stretches Mg–Se"}, {"frequency_cm-1": 320, "symmetry": "A1", "area_percent_of_strongest": 11, "kinetic_energy_and_motion": "Mg 82%, Se 18%; stretches Mg–Se"}, {"frequency_cm-1": 321, "symmetry": "A1", "area_percent_of_strongest": 21, "kinetic_energy_and_motion": "Mg 80%, Se 20%; stretches Mg–Se"}, {"frequency_cm-1": 329, "symmetry": "A1", "area_percent_of_strongest": 19, "kinetic_energy_and_motion": "Mg 79%, Se 21%; stretches Mg–Se"}, {"frequency_cm-1": 334, "symmetry": "A1", "area_percent_of_strongest": 8, "kinetic_energy_and_motion": "Mg 78%, Se 22%; stretches Mg–Se"}], "optical_modes_by_where_symmetry_allows_them": {"Raman and infrared": "19A1 + 19E"}, "mean_electronic_permittivity": 4.6}, "structure": {"cell": {"a": 4.232, "c": 34.205}, "sites": [["Mg", "1a", 0, 0, 0], ["Mg", "1a", 0, 0, 0.1974], ["Mg", "1a", 0, 0, 0.395], ["Mg", "1a", 0, 0, 0.5926], ["Mg", "1a", 0, 0, 0.7964], ["Mg", "1b", "1/3", "2/3", 0.0986], ["Mg", "1b", "1/3", "2/3", 0.2962], ["Mg", "1b", "1/3", "2/3", 0.4938], ["Cd", "1b", "1/3", "2/3", 0.6932], ["Cd", "1b", "1/3", "2/3", 0.8968], ["Se", "1a", 0, 0, 0.1222], ["Se", "1a", 0, 0, 0.3198], ["Se", "1a", 0, 0, 0.5174], ["Se", "1a", 0, 0, 0.7212], ["Se", "1a", 0, 0, 0.9248], ["Se", "1b", "1/3", "2/3", 0.0234], ["Se", "1b", "1/3", "2/3", 0.221], ["Se", "1b", "1/3", "2/3", 0.4186], ["Se", "1b", "1/3", "2/3", 0.6158], ["Se", "1b", "1/3", "2/3", 0.8194]], "relaxed_in": "r²SCAN+rVV10", "starting_structure": "a calculated one from the Alexandria database"}, "ground_state": {"method": "r²SCAN+rVV10", "program": "dft", "energy_above_hull_meV_per_atom": 17, "magnetic_order": "none"}, "notes_on_the_results": {"notes": ["Its lines under 50 cm⁻¹ aren't counted among the strongest, in the shares or in the efficiencies. They lie close to the laser's own line, and their areas go nearly as the inverse square of an unsure frequency. As calculated, and in percent of the strongest line above 50 cm⁻¹, those areas are 108 at 18, 95 at 18, 5 at 30, 55 at 36, 616 at 42, 2 at 44, 28 at 44 and 145 at 45 cm⁻¹.", "The line at 187 cm⁻¹ is 69% as strong as the strongest, so the calculation's error could make them change places.", "For the three strongest lines above 50 cm⁻¹, the sites with at least 15% of the kinetic energy are: Se5 (35%), Se4 (27%), Cd2 (22%) and Cd1 (16%) in the E line at 175 cm⁻¹; Se9 (38%) and Se10 (21%) in the A1 line at 187 cm⁻¹; Mg5 (20%) in the A1 line at 273 cm⁻¹. An element's sites are numbered in the structure's order.", "With a least direct gap of only 2.16 eV in r²SCAN+rVV10, the Raman strengths are rough, and in our test a gap of 1.2 eV gave ZnO the wrong strongest line. They grow fast as a gap narrows, so any error in the gap shows in them, and a laser of 2.33 eV that is near the real gap, or above it, gives other strengths, by resonance.", "The lowest frequency is too near zero to tell whether the crystal would distort, since for such a vibration a real one under 20 cm⁻¹ can't be told from an imaginary one."]}, "run_times": {"this_property": ["r²SCAN+rVV10 finite-difference Γ-point phonons with their ground state (20 atoms, 49 k-points): 8.6 min on 16 vCPUs (AMD EPYC).", "r²SCAN DFPT permittivity and Born charges with their ground state (20 atoms, 49 k-points, further k-points of its own for the field's response): 2.6 min on 16 vCPUs (AMD EPYC).", "r²SCAN DFPT Raman tensors and χ⁽²⁾ with their ground state (20 atoms, 36 k-points, 162-point k-mesh for the density and further k-points of its own for the field's response): 25 s on one H100 GPU.", "Together these used 3.0 vCPU-hours and 25 s of an H100."]}}